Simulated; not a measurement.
{"formula": "CaMoO4", "space_group": "I4_1/a", "property": "the optical frequencies, with the atoms that move in each", "method": {"name": "lattice dynamics at Γ, starting from the crystal as relaxed in vdW-DF2", "program": "VASP 6.6.1", "run_in": "vdW-DF2", "as_run": ["VASP calculated the vibrations at Γ from displacements in vdW-DF2, for the relaxed crystal."], "in_general": "The harmonic frequencies at the zone centre of the primitive cell are calculated in the ground state's own method and magnetic order, for a metal or an insulator. They leave out the longitudinal shift, anharmonicity and the rest of the zone, so they can't show that a crystal is stable. Against 15 or more crystals' measurements, r²SCAN's and HSE06's highest frequency was typically 2 or 3% off, more if soft. Our DFT code gives the force constants, or VASP the forces on displaced atoms, from which our own scripts take them. The scripts impose the crystal's symmetry and the acoustic sum rule, and find the modes."}, "notes": ["VASP calculated the vibrations at Γ from displacements in vdW-DF2, for the relaxed crystal."], "values": {"lowest_optical_vibration_at_Γ_in_cm⁻¹": 119, "highest_vibration_at_Γ_without_the_longitudinal_shift_in_cm⁻¹": 827}, "structure": {"origin_choice": 2, "cell": {"a": 5.337, "c": 11.683}, "sites": [["Ca", "4a", 0, 0.25, 0.125], ["Mo", "4b", 0, 0.25, 0.625], ["O", "16f", 0.1466, 0.0051, 0.7089]], "relaxed_in": "vdW-DF2", "starting_structure": "a measured one from the Crystallography Open Database"}, "notes_on_the_results": {"notes": ["Optical vibrations at Γ in cm⁻¹, each with the element that has the largest share of its kinetic energy: 119 (72% Mo), 139 (×2, 61% Mo), 150 (×2, 96% O), 175 (72% Ca), 178 (×2, 88% Ca), 187 (×2, 77% Ca), 196 (100% O), 199 (92% Ca), 238 (83% O), 249 (×2, 90% O), 259 (100% O), 295 (×2, 84% O), 302 (100% O), 308 (97% O), 374 (95% O), 382 (×2, 93% O), 400 (100% O), 405 (97% O), 728 (83% O), 744 (×2, 78% O), 746 (×2, 80% O), 793 (79% O), 825 (100% O), 827 (100% O). In a polar crystal these are the transverse frequencies.", "Each element's frequency in cm⁻¹, if one of its atoms moved in every primitive cell, all in step, with the other atoms held, as a root mean square over sites and directions: Ca 180, Mo 369 and O 476. The root mean square of all the frequencies at Γ, with the three acoustic ones as zero, is 423 cm⁻¹."]}, "run_times": {"this_calculation": ["VASP, vdW-DF2 forces in one displaced cell for Γ phonons, 10 runs (12 atoms, 75 k-points): 2.1 to 3.0 min each on 16 vCPUs, summing to 27 min."]}}